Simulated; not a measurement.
{"series": "on β-Si₃N₄(0001) with 6.0 NH₂ and 6.0 NH per nm²: first TaCl₅ binds at N–H and loses Cl as HCl; then NH₃ replaces the grafted group's Cl with NH₂, releasing HCl (four times); and in this step TiL₄ binds at the grafted group's N–H and loses L as HL", "what_changes": "the ligand L", "about": "These values are gathered from the members' own records, and the series may have further members that aren't given here. A pair of members is compared in the methods that have both. The methods disagree on it if two put it in opposite orders, each by more than any stated margin, and it's otherwise too close to tell if one is within that margin. Signs are counted likewise. A percentage is null where the mean size is within the margin. Agreement between methods doesn't show that they're right.", "quantities": [{"quantity": "the saddle's energy from the gas, in eV", "methods_and_checks": ["Plane-wave PAW DFT on slabs in VASP 6.6.1, with no zero-point terms. A learned potential proposed the structures, r²SCAN+rVV10 converged them, and any other method is a single point on those. This sort of step missed our check against measurements. Against 4 measured apparent activation energies, of silanes with silica's OH and of water with Al–CH₃, with zero-point terms added, r²SCAN+rVV10 was off by 0.27 eV on average (31% of their mean size), and too low in 2. On the same structures the error was 0.26 eV (30%) in HSE06-D3(BJ), 0.28 eV (33%) in rev-vdW-DF2, 0.48 eV (56%) in RPBE. Of 5 differences over 0.3 eV between those cases, r²SCAN+rVV10 had the right sign in 3, and was off by 0.45 eV (55%) on average. One reference was measured in supercritical CO₂, and one is our slope through two measured rates. No barrier of a metal precursor, or on a nitride, was checked. As a rough test of energies, one molecule's ligand exchanges in r²SCAN+rVV10 released this share of a whole cycle's measured heat, which includes the film's condensation: 72% for Al₂O₃. These checks, and any counts of repeated searches, are from calculations in our DFT code, another code. On our DFT code's structures for 81 cases, VASP's barriers and energies differed from that code's by a mean 0.016 eV in r²SCAN+rVV10 (1.4% of their mean size), by 0.009 eV or less in HSE06-D3(BJ) and RPBE (under 1%), and by 0.031 eV in rev-vdW-DF2 (3%). In the 38 quickest of 64 cases that were repeated whole, r²SCAN+rVV10's values differed by a median 0.013 eV (1%). But three of those searches ended with another path or site, and had values up to fourfold, or 1.5 eV, apart. RPBE has no dispersion term, so can put a state that dispersion binds, as it does a large adsorbed molecule, far too high. The methods' agreement is therefore also counted without it. A value “on a cluster” is a hybrid's on the slab, corrected to the named method on a cluster that is cut from it, and so isn't independent of that hybrid's."], "members": [{"member": "Cl", "note": "Its own record lists a doubt. Its path starts with one bond already parted, for which no saddle was located.", "r²SCAN+rVV10": -0.87, "HSE06-D3(BJ)": -1.01, "rev-vdW-DF2": -0.69, "RPBE": 0.41, "ωB97M-V on a cluster": -0.85}, {"member": "NMe₂", "note": "Its own record lists a doubt. A deeper minimum, in which a bond had already parted, isn't counted. Its barrier is out of a deeper well, in which a bond has already changed.", "r²SCAN+rVV10": -0.6, "HSE06-D3(BJ)": -0.45, "rev-vdW-DF2": -0.29, "RPBE": 1.79, "ωB97M-V on a cluster": -0.55}], "agreement": {"margin": 0.03, "all methods but RPBE and ωB97M-V on a cluster": {"on_each_member's_sign": {"agree": 2, "disagree": 0}, "on_each_pair's_order": {"agree": 1, "disagree": 0}}, "all methods": {"on_each_member's_sign": {"agree": 0, "disagree": 2}, "on_each_pair's_order": {"agree": 1, "disagree": 0}}, "HSE06-D3(BJ) against r²SCAN+rVV10": {"on_each_member's_sign": {"agree": 2, "disagree": 0}, "on_each_pair's_order": {"agree": 1, "disagree": 0}, "mean_difference": 0.005, "mean_absolute_difference_as_percent_of_the_mean_size": 19.7, "mean_absolute_difference_in_changes_between_members_as_percent_of_their_mean_size": 107.4}, "rev-vdW-DF2 against r²SCAN+rVV10": {"on_each_member's_sign": {"agree": 2, "disagree": 0}, "on_each_pair's_order": {"agree": 1, "disagree": 0}, "mean_difference": 0.245, "mean_absolute_difference_as_percent_of_the_mean_size": 33.3, "mean_absolute_difference_in_changes_between_members_as_percent_of_their_mean_size": 48.1}, "RPBE against r²SCAN+rVV10": {"on_each_member's_sign": {"agree": 0, "disagree": 2}, "on_each_pair's_order": {"agree": 1, "disagree": 0}, "mean_difference": 1.83, "mean_absolute_difference_as_percent_of_the_mean_size": 249.7, "mean_absolute_difference_in_changes_between_members_as_percent_of_their_mean_size": 411.1}, "ωB97M-V on a cluster against r²SCAN+rVV10": {"on_each_member's_sign": {"agree": 2, "disagree": 0}, "on_each_pair's_order": {"agree": 1, "disagree": 0}, "mean_difference": 0.035, "mean_absolute_difference_as_percent_of_the_mean_size": 4.8, "mean_absolute_difference_in_changes_between_members_as_percent_of_their_mean_size": 11.1}}}, {"quantity": "the reaction energy, in eV", "methods_and_checks": ["Plane-wave PAW DFT on slabs in VASP 6.6.1, with no zero-point terms. A learned potential proposed the structures, r²SCAN+rVV10 converged them, and any other method is a single point on those. This sort of step missed our check against measurements. Against 4 measured apparent activation energies, of silanes with silica's OH and of water with Al–CH₃, with zero-point terms added, r²SCAN+rVV10 was off by 0.27 eV on average (31% of their mean size), and too low in 2. On the same structures the error was 0.26 eV (30%) in HSE06-D3(BJ), 0.28 eV (33%) in rev-vdW-DF2, 0.48 eV (56%) in RPBE. Of 5 differences over 0.3 eV between those cases, r²SCAN+rVV10 had the right sign in 3, and was off by 0.45 eV (55%) on average. One reference was measured in supercritical CO₂, and one is our slope through two measured rates. No barrier of a metal precursor, or on a nitride, was checked. As a rough test of energies, one molecule's ligand exchanges in r²SCAN+rVV10 released this share of a whole cycle's measured heat, which includes the film's condensation: 72% for Al₂O₃. These checks, and any counts of repeated searches, are from calculations in our DFT code, another code. On our DFT code's structures for 81 cases, VASP's barriers and energies differed from that code's by a mean 0.016 eV in r²SCAN+rVV10 (1.4% of their mean size), by 0.009 eV or less in HSE06-D3(BJ) and RPBE (under 1%), and by 0.031 eV in rev-vdW-DF2 (3%). In the 38 quickest of 64 cases that were repeated whole, r²SCAN+rVV10's values differed by a median 0.013 eV (1%). But three of those searches ended with another path or site, and had values up to fourfold, or 1.5 eV, apart. RPBE has no dispersion term, so can put a state that dispersion binds, as it does a large adsorbed molecule, far too high. The methods' agreement is therefore also counted without it. A value “on a cluster” is a hybrid's on the slab, corrected to the named method on a cluster that is cut from it, and so isn't independent of that hybrid's."], "members": [{"member": "Cl", "note": "Its own record lists a doubt.", "r²SCAN+rVV10": -0.49, "HSE06-D3(BJ)": -0.7, "rev-vdW-DF2": -0.35, "RPBE": 0.31, "ωB97M-V on a cluster": -0.71}, {"member": "NMe₂", "note": "Its own record lists a doubt. A deeper minimum, in which a bond had already parted, isn't counted. Its barrier is out of a deeper well, in which a bond has already changed.", "r²SCAN+rVV10": -0.72, "HSE06-D3(BJ)": -0.75, "rev-vdW-DF2": -0.54, "RPBE": 0.3}], "agreement": {"margin": 0.03, "all methods but RPBE and ωB97M-V on a cluster": {"on_each_member's_sign": {"agree": 2, "disagree": 0}, "on_each_pair's_order": {"agree": 1, "disagree": 0}}, "all methods": {"on_each_member's_sign": {"agree": 0, "disagree": 2}, "on_each_pair's_order": {"agree": 0, "disagree": 0, "too_close_to_tell": 1}}, "HSE06-D3(BJ) against r²SCAN+rVV10": {"on_each_member's_sign": {"agree": 2, "disagree": 0}, "on_each_pair's_order": {"agree": 1, "disagree": 0}, "mean_difference": -0.12, "mean_absolute_difference_as_percent_of_the_mean_size": 19.8, "mean_absolute_difference_in_changes_between_members_as_percent_of_their_mean_size": 78.3}, "rev-vdW-DF2 against r²SCAN+rVV10": {"on_each_member's_sign": {"agree": 2, "disagree": 0}, "on_each_pair's_order": {"agree": 1, "disagree": 0}, "mean_difference": 0.16, "mean_absolute_difference_as_percent_of_the_mean_size": 26.4, "mean_absolute_difference_in_changes_between_members_as_percent_of_their_mean_size": 17.4}, "RPBE against r²SCAN+rVV10": {"on_each_member's_sign": {"agree": 0, "disagree": 2}, "on_each_pair's_order": {"agree": 0, "disagree": 0, "too_close_to_tell": 1}, "mean_difference": 0.91, "mean_absolute_difference_as_percent_of_the_mean_size": 150.4, "mean_absolute_difference_in_changes_between_members_as_percent_of_their_mean_size": 95.7}}}]}